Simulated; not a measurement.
{"material": "amorphous SiO₂/largely crystalline HfO₂ with an oxide layer of 75% Ho and 25% U", "family": "dipole layers between amorphous silica and largely crystalline hafnia", "design": {"dopant": "U", "codopant": "Ho", "share": 75}, "added_cations_1e14_per_cm2": {"Ho": 5.44, "U": 1.81}, "method": "Learned potentials made this structure. NEP89 quenched the two films, and PET-MAD relaxed them, and then, with every mass set to 25 u, melted the middle of the stack at 5000 K, held it at 3200 K for 4.5 ps, cooled it to 1400 K in 9 ps and then to 100 K, and relaxed it. r²SCAN in our DFT code at 500 eV (PAW, Γ point, dipole correction) then relaxed it for up to 12 steps, towards 0.12 eV/Å. Atoms tagged 0 stayed where the potentials put them, and those tagged 2 moved as one body. The undoped stacks' and crystalline oxides' values were calculated beforehand in our DFT code, with the same PAW files. A threshold shift is the vacuum step of a blank, which is the same stack with a layer of HfO₂, less this stack's. The learned potential is poor for open 4f shells, so it melted Y in place of Ho, and only the DFT relaxation tells the two apart. There Ho is trivalent, with its 4f electrons held in the core, so their levels are left out of the gap.", "check_against_measurements": "This method missed its check: for six elements, differences between mean shifts were 0.32 V off, where 0.25 was allowed and predicting no change gives 0.44. That supports a large change's direction, and not its size. The other quantities are unchecked. No measured shift was compared for Ho. No measured shift was compared for U.", "limits": "There is no silicon channel, gate metal or fixed charge, and the layer was put at the interface by hand. The potentials have no explicit long-range electrostatics. PET-MAD's energies favour large dipoles more than r²SCAN's do, so it probably exaggerates differences between layers. The slab's free faces can set its gap. The melt's height is fixed by an assumed volume for each oxide, which the added thickness mostly repeats.", "note": "This is one small glass. Its step scatters from glass to glass by 0.6 to 1.2 V, depending on the layer, so only the mean of many is a prediction. A state's shares are as our DFT code divides it among the atoms, and another division would give other shares.", "caution": "Some of these results are doubtful; see the notes after them.", "zero_of_the_shifts": "The blank only adds HfO₂ to HfO₂, which should shift nothing, yet its vacuum step lies 0.26 ± 0.05 V from that of the stack with no layer, for an unknown cause. So the zero of these shifts is unsure by about that much, and those from the blank were mostly more negative than the measured ones. This layer's mean shift is negative from the blank and positive from the stack with no layer, so the calculation doesn't show which way it moves a threshold.", "threshold_shift_of_all_cells_V": {"mean": -0.225, "standard_error": 0.073, "cells": 126, "mean_from_the_stack_with_no_layer": 0.042}, "r2SCAN": {"vacuum_step_hafnia_less_silica_eV": -2.168, "slab_gap_eV": 1.533, "highest_filled_state_shares": {"Si": 0.0, "O": 0.94, "Hf": 0.04, "Ho": 0.01, "U": 0.01}, "lowest_empty_state_shares": {"Si": 0.0, "O": 0.09, "Hf": 0.0, "Ho": 0.0, "U": 0.91}, "threshold_shift_V": 0.384, "largest_force_left_eV_per_angstrom": 0.119, "dopants": {"Ho": {"effective_coordination_number": 5.42, "oxygen_bond_angstrom": 2.258, "share_of_its_oxygens_on_Si": 0.5, "share_of_its_oxygens_on_Hf": 0.39}, "U": {"effective_coordination_number": 3.36, "oxygen_bond_angstrom": 1.92, "share_of_its_oxygens_on_Si": 0.0, "share_of_its_oxygens_on_Hf": 0.57}}, "Si_O_Si_bridges": 42, "oxygens_on_one_Si": 12, "O_O_bonds": 0}, "structure_from_the_learned_potentials": {"cell_angstrom": [10.5, 10.5, 30.0], "elements": "Si Si Si O O Si O Si O O O O O Si O Si O Si O O O Si O O Si O O O O O Si Si Si O Si Si O Si O O O O Si O Si O O O O O Si Si O O O Si Si O O O Si O O Si O O O O O O O O O O Hf O Hf Hf Hf O O Hf O O O O O O Hf Hf O Hf Hf O O Hf Hf O O Hf Hf Hf O O O Hf O Hf O Hf Hf O O O O O Hf O O Hf O O O O O O O O O O Hf O O O O O Hf O O Hf O O O Hf O O Ho O Ho O O Ho U Ho Ho O O O O O O U O Ho O O O", "tags": "01111111100001010101110111110010001100111110011111000000000100001001011121112222112112211221212212122121211122121112112211112121121122212122222111111111111111111111111", "positions_angstrom": [[6.223, 4.49, 6.75], [6.209, 4.323, 9.821], [8.411, 2.537, 10.802], [5.671, 1.109, 13.065], [8.29, 7.145, 16.236], [1.217, 6.042, 10.757], [1.024, 4.97, 9.564], [8.803, 6.207, 15.038], [0.026, 7.19, 10.82], [4.187, 0.811, 6.099], [7.568, 8.087, 6.201], [6.368, 3.982, 8.278], [7.666, 4.291, 6.002], [5.045, 7.994, 12.584], [9.73, 7.758, 7.682], [5.323, 0.231, 11.752], [4.166, 2.169, 8.294], [7.806, 3.26, 15.577], [9.373, 4.705, 7.936], [8.664, 1.923, 12.224], [4.45, 9.459, 12.241], [0.221, 9.558, 13.076], [4.89, 8.663, 6.554], [2.591, 4.868, 18.346], [8.014, 7.979, 12.67], [7.086, 5.682, 9.972], [7.833, 7.82, 11.075], [6.729, 10.301, 11.01], [3.679, 10.112, 8.393], [10.27, 10.38, 7.41], [7.445, 0.111, 9.531], [9.988, 9.17, 8.424], [6.169, 7.696, 7.01], [6.127, 0.39, 8.575], [6.665, 7.201, 10.127], [5.088, 2.32, 14.092], [9.416, 6.224, 5.653], [9.2, 7.764, 6.147], [9.613, 3.492, 10.278], [1.718, 5.457, 12.173], [6.517, 8.317, 13.28], [9.03, 9.26, 12.935], [1.145, 8.398, 10.507], [8.571, 9.499, 9.101], [10.389, 3.931, 8.949], [5.344, 7.225, 11.14], [8.331, 1.432, 9.608], [6.947, 3.255, 10.781], [2.36, 7.278, 10.465], [0.218, 0.506, 13.777], [9.216, 4.729, 6.306], [3.746, 9.859, 6.773], [6.428, 7.874, 8.634], [5.076, 3.48, 6.144], [2.205, 9.547, 6.232], [0.645, 10.102, 6.076], [0.906, 2.618, 6.407], [0.977, 9.071, 9.044], [0.717, 1.18, 5.605], [4.689, 4.514, 10.224], [3.995, 2.358, 6.673], [5.842, 6.102, 6.712], [2.51, 2.918, 6.281], [4.596, 0.791, 9.056], [4.432, 0.991, 10.64], [0.59, 2.769, 8.027], [10.373, 3.712, 5.73], [0.929, 9.576, 11.591], [10.183, 8.895, 5.381], [1.803, 7.041, 16.436], [7.714, 2.997, 17.158], [6.553, 2.512, 14.837], [9.89, 4.739, 22.796], [1.147, 1.701, 16.15], [4.891, 6.707, 18.541], [4.72, 0.648, 21.033], [1.141, 0.604, 23.089], [6.39, 8.512, 24.186], [2.886, 3.266, 24.189], [6.39, 9.986, 22.797], [10.102, 3.957, 17.339], [5.904, 4.16, 20.487], [6.39, 2.014, 22.604], [3.046, 10.086, 19.468], [9.819, 1.57, 19.209], [4.638, 1.969, 24.562], [1.14, 1.974, 24.562], [4.18, 3.166, 20.415], [2.665, 4.65, 20.255], [9.89, 3.268, 24.189], [2.891, 9.989, 22.803], [10.045, 10.12, 20.046], [6.387, 3.264, 24.188], [4.489, 5.645, 20.946], [1.14, 7.222, 24.562], [9.893, 8.516, 24.19], [1.077, 5.141, 16.987], [2.89, 2.016, 22.603], [10.481, 6.679, 18.327], [4.64, 0.602, 23.088], [4.638, 5.85, 23.082], [1.376, 8.353, 17.876], [6.393, 7.262, 22.6], [2.915, 7.388, 18.96], [8.136, 1.969, 24.56], [6.988, 8.0, 20.515], [1.941, 4.292, 15.288], [2.86, 1.47, 20.334], [8.141, 7.219, 24.555], [1.139, 5.855, 23.086], [6.481, 0.977, 20.061], [1.136, 4.416, 24.615], [7.962, 6.165, 21.014], [1.118, 0.557, 21.024], [7.465, 2.925, 20.232], [4.638, 4.41, 24.61], [10.013, 6.697, 20.308], [1.256, 5.904, 21.022], [9.896, 2.018, 22.605], [2.891, 8.514, 24.188], [2.767, 1.832, 18.33], [0.948, 8.455, 20.178], [7.002, 7.132, 18.761], [5.424, 1.461, 18.425], [8.138, 4.412, 24.611], [10.373, 9.775, 18.098], [9.892, 9.989, 22.802], [8.319, 0.556, 21.027], [6.906, 9.746, 19.211], [6.389, 4.736, 22.796], [3.004, 8.491, 20.6], [1.875, 2.751, 12.775], [4.641, 7.217, 24.555], [2.889, 7.266, 22.602], [9.901, 7.268, 22.603], [9.136, 2.498, 15.01], [8.139, 5.851, 23.084], [9.55, 4.69, 19.834], [2.887, 4.738, 22.8], [8.14, 0.6, 23.089], [4.642, 9.659, 24.613], [8.139, 9.661, 24.614], [1.142, 9.664, 24.619], [9.757, 2.909, 20.584], [7.847, 4.865, 15.348], [4.021, 7.013, 13.336], [9.561, 1.427, 17.051], [2.486, 9.76, 16.837], [3.943, 5.109, 12.04], [4.962, 8.095, 20.221], [1.383, 3.12, 20.529], [7.066, 8.825, 17.032], [1.482, 2.361, 14.47], [8.236, 5.051, 17.938], [1.811, 6.598, 14.282], [5.27, 10.16, 16.4], [8.936, 8.467, 20.38], [4.681, 3.64, 13.325], [5.19, 7.547, 16.928], [0.87, 8.386, 13.896], [8.23, 10.498, 16.026], [3.915, 0.607, 17.277], [10.35, 5.811, 15.166], [8.212, 0.771, 13.937], [8.537, 6.703, 13.497], [3.857, 1.792, 15.026], [5.904, 4.871, 18.688]]}, "structure_after_r2SCAN": {"cell_angstrom": [10.5, 10.5, 30.0], "elements": "Si Si Si O O Si O Si O O O O O Si O Si O Si O O O Si O O Si O O O O O Si Si Si O Si Si O Si O O O O Si O Si O O O O O Si Si O O O Si Si O O O Si O O Si O O O O O O O O O O Hf O Hf Hf Hf O O Hf O O O O O O Hf Hf O Hf Hf O O Hf Hf O O Hf Hf Hf O O O Hf O Hf O Hf Hf O O O O O Hf O O Hf O O O O O O O O O O Hf O O O O O Hf O O Hf O O O Hf O O Ho O Ho O O Ho U Ho Ho O O O O O O U O Ho O O O", "tags": "01111111100001010101110111110010001100111110011111000000000100001001011121112222112112211221212212122121211122121112112211112121121122212122222111111111111111111111111", "positions_angstrom": [[6.223, 4.49, 6.75], [6.253, 4.338, 9.825], [8.434, 2.527, 10.775], [5.902, 1.088, 13.002], [8.737, 6.96, 16.194], [1.354, 6.001, 10.705], [1.063, 4.935, 9.536], [9.178, 6.089, 14.912], [0.166, 7.15, 10.862], [4.187, 0.811, 6.099], [7.568, 8.087, 6.201], [6.368, 3.982, 8.278], [7.666, 4.291, 6.002], [5.234, 7.916, 12.567], [9.73, 7.758, 7.682], [5.436, 0.17, 11.753], [4.166, 2.169, 8.294], [8.206, 3.149, 15.512], [9.373, 4.705, 7.936], [8.727, 1.898, 12.182], [4.62, 9.416, 12.38], [0.442, 9.534, 13.019], [4.89, 8.663, 6.554], [3.11, 4.77, 18.177], [8.232, 7.919, 12.597], [7.16, 5.674, 9.934], [8.015, 7.763, 11.014], [6.801, 10.227, 10.975], [3.679, 10.112, 8.393], [10.27, 10.38, 7.41], [7.457, 0.115, 9.499], [9.988, 9.17, 8.424], [6.169, 7.696, 7.01], [6.127, 0.39, 8.575], [6.782, 7.205, 10.09], [5.482, 2.27, 14.083], [9.416, 6.224, 5.653], [9.2, 7.764, 6.147], [9.635, 3.496, 10.286], [1.865, 5.425, 12.124], [6.735, 8.192, 13.246], [9.251, 9.225, 12.854], [1.263, 8.336, 10.443], [8.571, 9.499, 9.101], [10.389, 3.931, 8.949], [5.482, 7.312, 11.072], [8.341, 1.44, 9.571], [6.982, 3.25, 10.771], [2.458, 7.221, 10.308], [0.48, 0.539, 13.597], [9.216, 4.729, 6.306], [3.746, 9.859, 6.773], [6.428, 7.874, 8.634], [5.076, 3.48, 6.144], [2.205, 9.547, 6.232], [0.645, 10.102, 6.076], [0.906, 2.618, 6.407], [0.977, 9.071, 9.044], [0.717, 1.18, 5.605], [4.754, 4.53, 10.315], [3.995, 2.358, 6.673], [5.842, 6.102, 6.712], [2.51, 2.918, 6.281], [4.596, 0.791, 9.056], [4.484, 0.911, 10.664], [0.59, 2.769, 8.027], [10.373, 3.712, 5.73], [1.208, 9.477, 11.58], [10.183, 8.895, 5.381], [2.264, 6.94, 16.256], [8.218, 2.932, 17.1], [6.935, 2.314, 14.875], [10.466, 4.67, 22.635], [1.565, 1.593, 15.973], [5.44, 6.636, 18.39], [5.29, 0.582, 20.888], [1.717, 0.535, 22.928], [6.966, 8.444, 24.024], [3.462, 3.197, 24.027], [6.966, 9.918, 22.635], [10.605, 3.895, 17.163], [6.466, 4.099, 20.31], [6.965, 1.945, 22.442], [3.647, 10.034, 19.314], [10.368, 1.498, 19.034], [5.214, 1.9, 24.4], [1.716, 1.906, 24.4], [4.729, 3.112, 20.229], [3.219, 4.582, 20.088], [10.465, 3.199, 24.027], [3.467, 9.92, 22.641], [10.604, 10.045, 19.886], [6.962, 3.196, 24.026], [5.061, 5.579, 20.782], [1.716, 7.154, 24.4], [10.469, 8.448, 24.029], [1.591, 5.051, 16.84], [3.466, 1.948, 22.441], [11.001, 6.586, 18.17], [5.215, 0.534, 22.926], [5.213, 5.782, 22.92], [1.883, 8.255, 17.715], [6.969, 7.194, 22.438], [3.462, 7.312, 18.797], [8.711, 1.901, 24.398], [7.544, 7.929, 20.369], [2.361, 4.186, 15.095], [3.431, 1.412, 20.17], [8.716, 7.151, 24.394], [1.715, 5.787, 22.924], [7.036, 0.909, 19.909], [1.712, 4.348, 24.453], [8.52, 6.08, 20.855], [1.693, 0.478, 20.858], [8.02, 2.857, 20.099], [5.214, 4.342, 24.448], [10.564, 6.611, 20.151], [1.822, 5.844, 20.858], [10.472, 1.95, 22.443], [3.466, 8.446, 24.027], [3.273, 1.749, 18.155], [1.508, 8.39, 19.979], [7.541, 7.057, 18.632], [5.947, 1.361, 18.311], [8.714, 4.343, 24.449], [10.881, 9.677, 17.94], [10.468, 9.92, 22.64], [8.897, 0.49, 20.867], [7.47, 9.67, 19.072], [6.965, 4.667, 22.635], [3.565, 8.426, 20.433], [2.554, 2.781, 12.704], [5.217, 7.149, 24.393], [3.464, 7.197, 22.44], [10.476, 7.2, 22.441], [9.507, 2.373, 14.92], [8.714, 5.782, 22.922], [10.102, 4.613, 19.665], [3.462, 4.67, 22.638], [8.715, 0.532, 22.927], [5.218, 9.59, 24.452], [8.714, 9.592, 24.452], [1.718, 9.596, 24.457], [10.31, 2.832, 20.411], [8.236, 4.736, 15.206], [4.211, 6.878, 13.264], [10.009, 1.316, 16.901], [3.009, 9.639, 16.713], [4.021, 4.828, 12.189], [5.511, 8.028, 20.07], [1.946, 3.053, 20.372], [7.585, 8.732, 16.931], [1.954, 2.277, 14.33], [8.775, 5.01, 17.781], [2.034, 6.661, 14.117], [5.79, 10.11, 16.257], [9.495, 8.389, 20.237], [5.187, 3.681, 13.464], [5.727, 7.512, 16.802], [1.038, 8.444, 13.982], [8.696, 10.376, 15.942], [4.428, 0.525, 17.13], [10.732, 5.704, 14.988], [8.507, 0.704, 13.871], [8.834, 6.674, 13.429], [4.206, 1.72, 14.97], [6.466, 4.8, 18.519]]}, "notes_on_the_results": {"known_limit": "Where our DFT code holds a lanthanide's 4f shell in the core, it uses pslibrary's PAW files with an added f projector. That projector was set by agreement with VASP, so a repeat in VASP isn't wholly independent. "}, "run_times": ["melt and quench of 2 cells with the learned potential PET-MAD, 64 runs (167 atoms): 2,405 to 5,706 s each on 4 vCPUs (AMD EPYC, Intel Xeon).", "r²SCAN relaxation in our DFT code, 128 runs (167 atoms): 357 to 2,439 s each on 16 vCPUs (AMD EPYC, Intel Xeon).", "HSE06 single point in our DFT code, 4 runs (167 atoms): 671 to 1,507 s each on 16 vCPUs (AMD EPYC, Intel Xeon)."]}